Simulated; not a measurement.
{"formula": "Ag5AuF4", "space_group": "Cm", "property": "electric field gradients and quadrupole couplings", "method": {"name": "r²SCAN", "program": "dft", "known_error": "These runs use's own PAW data, which differ from the ground state's."}, "notes": ["The gradients are for atoms at rest. Vzz is the tensor's principal value of largest size. A coupling is the size of eQVzz/h, for the isotope's tabulated quadrupole moment Q (Stone, IAEA, INDC(NDS)-0833, 2021). A site's number counts its element's sites in the structure's order.", "Spin–orbit coupling is left out, which can move the gradients at and beside Au. In our tests it moved some heavy elements' by next to nothing, and Bi's in Bi₂Se₃ by over half.", "The remaining notes are on the crystal's structure and ground state.", "r²SCAN puts Cu's and Ag's filled d levels too high, so such a compound's gap is typically 1 to 2 eV too narrow, and can close."], "caution": "Some of these results are doubtful; see the notes after them.", "structure": {"cell": {"a": 6.188, "b": 10.458, "c": 5.45, "beta": 113.61}, "sites": [["Ag", "2a", 0, 0, 0], ["Ag", "4b", 0.0274, 0.1349, 0.4536], ["Ag", "4b", 0.1131, 0.3658, 0.9967], ["Au", "2a", 0.6495, 0, 0.4417], ["F", "4b", 0.2151, 0.1606, 0.9241], ["F", "4b", 0.4183, 0.1554, 0.5295]], "relaxed_in": "r²SCAN", "starting_structure": "a calculated one from the Alexandria database"}, "values": {"sites": {"Ag1": {"Vzz_1e21_V_per_m2": 8.99, "asymmetry": 0.24}, "Ag2": {"Vzz_1e21_V_per_m2": 6.97, "asymmetry": 0.64}, "Ag3": {"Vzz_1e21_V_per_m2": 7.07, "asymmetry": 0.54}, "Au": {"Vzz_1e21_V_per_m2": 19.2, "asymmetry": 0.37, "Vzz_axis": "at 86° to its shortest bond (to F)", "isotope": "197Au", "quadrupole_coupling_size_MHz": 255, "highest_NQR_line_MHz": 130}, "F1": {"Vzz_1e21_V_per_m2": -2.81, "asymmetry": 0.87}, "F2": {"Vzz_1e21_V_per_m2": 3.95, "asymmetry": 0.42}}}, "ground_state": {"method": "r²SCAN", "program": "dft", "energy_above_hull_meV_per_atom": 36, "magnetic_order": "none"}, "notes_on_the_results": {"notes": ["By Löwdin's projections in the DFT code, Au's d orbitals hold 9.78 electrons, and dxy + dx²−y² − (dxz + dyz)/2 − dz² is −0.02, with z along the axis of Vzz. These counts move charge from anions to cations, so they compare only between sites with like neighbours, and to about 0.03 electron. A positive imbalance makes Vzz more positive, but uneven p orbitals, which aren't counted, often outweigh it.", "The gradient at Au is less sure than the known error says. Those of linear gold(I) were 11 to 38% too small, and those of square-planar gold(III) up to 1.9 mm/s off, most of all where the measured one is near zero.", "Where the asymmetry is near 1, Vzz's sign and axis say little."]}, "run_times": {"this_property": ["r²SCAN single point with electric field gradients (10 atoms, 252 k-points): 22 s on 4 vCPUs (Intel Xeon).", "r²SCAN single point (10 atoms, 252 k-points): 37 s on 4 vCPUs (AMD EPYC).", "Together these used 3.9 vCPU-minutes."]}}